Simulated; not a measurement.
{"formula": "Na3Ag(NO3)4", "space_group": "R32", "property": "Bader charges", "method": {"name": "r²SCAN, with Bader's analysis of the density", "program": "our DFT code", "known_error": "In our tests on over 100 crystals, our DFT code's and VASP's mean charges of an element differed by 0.01 e in the median, and by about 0.3 e at most, in perchlorates, where our DFT code's match a calculation with all the electrons."}, "notes": ["A Bader charge is not an oxidation state: in a salt it's usually smaller, and in an alloy it also counts how the atoms share the space.", "Our own script averages the atoms' charges, and gives any maximum of the density on a bond between two like atoms of a non-metal or metalloid to those atoms.", "The remaining notes are on the crystal's structure and ground state.", "r²SCAN puts Cu's and Ag's filled d levels too high, so such a compound's gap is typically 0.8 to 1.5 eV too narrow, and can close."], "values": {"mean_charges_e": {"Na": 0.9, "Ag": 0.79, "N": 0.91, "O": -0.59}, "mean_basin_volumes_Å3": {"Na": 8.4, "Ag": 20.1, "N": 5.9, "O": 15.4}}, "structure": {"cell": {"a": 10.232, "c": 8.38}, "sites": [["Na", "9d", 0.5214, 0, 0], ["Ag", "3a", 0, 0, 0], ["N", "3b", 0, 0, 0.5], ["N", "9e", 0.478, 0, 0.5], ["O", "9e", 0.5997, 0, 0.5], ["O", "9e", 0.8778, 0, 0.5], ["O", "18f", 0.0219, 0.2109, 0.8272]], "relaxed_in": "r²SCAN", "starting_structure": "a calculated one from the Alexandria database"}, "ground_state": {"method": "r²SCAN", "program": "our DFT code", "energy_above_hull_meV_per_atom": 9, "magnetic_order": "none"}, "run_times": {"this_property": ["Our DFT code, r²SCAN single point with Bader charges (20 atoms, 160 k-points): 46 s on 4 vCPUs (Intel Xeon)."]}}